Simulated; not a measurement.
{"formula": "V2Co3Ru", "space_group": "Cmmm", "property": "plasma frequency and Fermi velocity", "method": {"name": "r²SCAN", "program": "The DFT code and BoltzTraP2 26.3.1", "known_error": "In our tests on 28 metals, its plasma frequencies missed the measured ones by 13% in the median and were mostly too high, most of all in the magnets Fe and FeSn, at 1.7 and 2.6 times the measured."}, "notes": ["BoltzTraP2 interpolated the bands from 4703 irreducible k-points. The sums over the Fermi surface are at 300 K, without spin–orbit coupling. The plasma frequency is Drude's, unscreened. All electrons are taken to have one mean free path λ, which isn't calculated. Correlations that make electrons heavier are left out.", "These are the figures of the magnetic order that is given, and can change much with that order.", "The remaining notes are on the crystal's structure and ground state.", "r²SCAN puts the magnetic metals Cr, Fe and Co too low in energy beside many of their compounds, so one that has been made can seem unstable, most of all where that element is among its competing phases.", "r²SCAN can give a metal moments that are too large, or that the real one lacks, and can choose the wrong order."], "structure": {"cell": {"a": 3.649, "b": 11.065, "c": 3.531}, "sites": [["V", "4i", 0, 0.3374, 0], ["Co", "2c", 0.5, 0, 0.5], ["Co", "4j", 0, 0.167, 0.5], ["Ru", "2a", 0, 0, 0]], "relaxed_in": "r²SCAN", "starting_structure": "a calculated one from the Alexandria database"}, "values": {"plasma_frequency_eV": 4.02, "rms_fermi_velocity_1e5_m_per_s": 3.16, "resistivity_times_mean_free_path_1e-16_ohm_m2": 10.7, "lowest_plasma_frequency_eV": 3.2, "highest_plasma_frequency_eV": 5.3, "resistivity_times_mean_free_path_along_best_axis_1e-16_ohm_m2": 6.33, "resistivity_times_mean_free_path_along_worst_axis_1e-16_ohm_m2": 16.7}, "ground_state": {"method": "r²SCAN", "program": "dft", "energy_above_hull_meV_per_atom": 107, "magnetic_order": "antiferromagnetic"}, "notes_on_the_results": {"notes": ["The plasma frequency is 5.30 eV along a, 3.20 along b and 3.20 along c, with a root mean square of 4.02. On their own k-mesh, these sums have 0.74 states per eV and atom at the Fermi level.", "The resistivity times λ is 6.33 × 10⁻¹⁶ Ω m² along a, 15.8 along c and 16.7 along b, with a harmonic mean of 10.7."]}, "run_times": {"this_property": ["r²SCAN single point with band energies, 23 runs (12 atoms, 768 k-points, spin-polarised): from 33 s (bands at 98 k-points) to 63 s (bands at 320 k-points) on 16 vCPUs, summing to 17 min.", "BoltzTraP2, band interpolation and Boltzmann transport, 4 runs (12 atoms, 20 bands): from 9 s (98 irreducible k-points) to 21 s (1,642 irreducible k-points) on 4 vCPUs (AMD EPYC), summing to 48 s.", "BoltzTraP2, band interpolation and Boltzmann transport (12 atoms, 20 bands, 4,703 irreducible k-points): 71 s on 32 vCPUs (Intel Xeon).", "Together these used 5.3 vCPU-hours."]}}